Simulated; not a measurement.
{"material": "amorphous Si₆₉Y₂₃B₈ oxide", "family": "silicate glasses and oxynitrides", "design": {"base": "Si", "second": "B", "second_percent": 8, "third": "Y", "third_percent": 23, "fourth": null, "fourth_percent": 0, "nitrogen": 0}, "nominal_atomic_percent": {"B": 2.81, "O": 64.85, "Si": 24.25, "Y": 8.08}, "method": "One cell of this glass, which learned potentials quenched from the melt and DFT then relaxed. One cell's values scatter about the glass's. Springs kept the hot anions from pairing. So fast a quench leaves more disorder than a real glass has, and the composition may really crystallise or unmix. VASP then calculated the cells in r²SCAN+rVV10 at one k-point, without spin. A cell counts as relaxed if no force is over 0.15 eV/Å. A learned potential proposes how the ions follow a strain or a field, and directions in which it slides are pinned. That can leave one cell's modulus a fifth too high. The moduli are Voigt's averages, an upper bound. Neighbours are counted within 1.32 times the cation's usual distance to its three nearest anions, and their means are over the cations. The mean bond length averages each kind of bond's median. The formation energy is from the elements' crystals and molecules, whose runs had their own cutoff and k-meshes, with no correction. The electrons' responses are plain r²SCAN's. The spectrum is of independent electrons on a finer mesh, with the empty bands raised by HSE06's shift. Tauc's line is fitted where α is 30,000 to 200,000 per cm, and no gap is given where it ends well below the cells' lowest transitions. The index is at 633 nm, from ε∞ in a finite field, with that spectrum's dispersion.", "check_against_measurements": {"summary": "Against measurements on dense films and bulk glasses of oxides and oxynitrides, this method's mean error, and its root-mean-square error in a change, were: density 1% low and 5% (45 cases); Young's modulus 18% low and 21% (29 cases); index 1% high and 3% (34 cases); dielectric constant κ 3% low and 37% (76 cases); Tauc gap 13% low and 23% (31 cases, and 1 with no value). Over amorphous materials of all sorts, they were 1% high and 2% for 50 bond lengths, and 1% high and 13% for 53 coordination numbers. No formation energy or thermal conductivity was compared.", "properties": {"density": {"bar": "met", "least_change_taken_as_resolved": "12%"}, "Young's modulus": {"bar": "missed, with an error in a change of 21% (23% among films), against a bar of 11% and 64% for predicting no change", "least_change_taken_as_resolved": "26%"}, "refractive index": {"bar": "missed, with an error in a change of 4.1% among films, against a bar of 3.5% and 19% for predicting no change", "least_change_taken_as_resolved": "7%"}, "dielectric constant κ": {"bar": "missed, with an error in a change of 37% (45% among films), against a bar of 15% and 90% for predicting no change", "least_change_taken_as_resolved": "57%"}, "Tauc gap": {"bar": "missed, with an error in a change of 23%, against a bar of 9% and 39% for predicting no change", "least_change_taken_as_resolved": "26%"}, "mean bond length": {"bar": "missed, with an error in a change of 2.7% among films, against a bar of 2% and 22% for predicting no change", "least_change_taken_as_resolved": "4%"}, "mean coordination number": {"bar": "missed, with an error in a change of 13% (15% among films), against a bar of 10% and 69% for predicting no change", "least_change_taken_as_resolved": "17%"}}}, "caution": "Some of these results are doubtful; see the notes after them.", "atoms_in_the_cell": {"B": 2, "O": 63, "Si": 24, "Y": 8}, "density_g_per_cm3": 3.082, "youngs_modulus_gpa": 78.982, "mean_coordination": 4.471, "mean_bond_length_angstrom": 1.856, "formation_energy_ev_per_atom": -3.161, "static_dielectric_constant": 7.174, "refractive_index": 1.62, "tauc_gap_ev": 6.684, "bulk_modulus_gpa": 55.326, "shear_modulus_gpa": 31.29, "electronic_dielectric_constant": 2.588, "hse06_gap_between_levels_at_gamma_ev": 6.187, "failures": [], "structure_from_the_learned_potential": {"cubic_cell_side_angstrom": 10.956, "positions_angstrom": {"B": [[5.463, 9.695, 2.976], [1.162, 4.55, 4.76]], "O": [[1.573, 5.362, 1.536], [4.369, 6.791, 9.248], [9.412, 8.497, 7.326], [9.453, 0.429, 1.849], [7.259, 3.924, 2.852], [1.417, 2.183, 6.809], [1.178, 3.44, 0.068], [0.506, 8.662, 9.17], [3.88, 1.594, 2.482], [9.666, 2.279, 6.289], [6.083, 3.898, 8.345], [5.112, 9.585, 6.586], [1.465, 9.566, 3.535], [2.549, 7.313, 2.757], [7.916, 0.208, 6.116], [8.998, 7.941, 9.837], [10.203, 0.326, 4.669], [9.093, 8.637, 4.85], [0.271, 10.266, 0.259], [7.97, 6.719, 2.817], [3.911, 10.814, 8.626], [2.708, 9.332, 10.493], [0.895, 7.796, 0.71], [7.334, 4.02, 10.836], [2.938, 2.539, 4.712], [0.547, 7.805, 5.912], [8.425, 4.748, 8.505], [2.181, 5.212, 5.051], [4.272, 4.186, 3.125], [10.851, 3.816, 8.099], [10.737, 6.778, 2.84], [9.848, 3.923, 1.81], [7.98, 2.169, 8.987], [3.481, 4.474, 8.398], [6.069, 2.143, 1.164], [4.341, 0.306, 0.184], [9.774, 2.379, 10.787], [4.154, 9.378, 3.199], [3.039, 7.922, 5.11], [10.517, 6.421, 8.277], [3.78, 4.344, 0.323], [6.444, 7.042, 5.12], [4.132, 2.47, 7.043], [9.245, 6.251, 5.81], [5.595, 2.411, 4.421], [5.024, 4.939, 6.301], [5.839, 10.788, 2.278], [8.182, 1.929, 4.096], [10.106, 5.02, 10.435], [9.16, 8.976, 1.318], [6.644, 7.499, 8.128], [8.866, 0.013, 10.248], [7.609, 4.159, 5.326], [5.407, 6.548, 2.771], [0.077, 3.991, 4.492], [3.168, 0.321, 6.076], [6.524, 6.777, 10.814], [10.499, 1.254, 8.494], [2.48, 9.178, 7.28], [5.338, 9.053, 9.992], [1.995, 5.779, 9.948], [2.431, 6.625, 7.414], [6.508, 8.933, 3.455]], "Si": [[10.038, 5.0, 8.789], [10.577, 3.711, 0.396], [5.803, 7.535, 9.541], [7.396, 3.66, 9.288], [2.068, 7.874, 6.464], [9.623, 10.353, 0.617], [1.141, 9.021, 10.629], [9.004, 1.096, 5.344], [10.087, 7.943, 8.719], [3.073, 5.99, 8.759], [7.043, 3.114, 4.266], [4.66, 3.906, 7.493], [10.871, 2.365, 7.341], [2.246, 4.695, 0.215], [9.298, 1.402, 9.544], [9.878, 7.736, 5.917], [4.153, 2.674, 3.653], [3.752, 10.191, 7.128], [1.157, 6.841, 2.009], [4.087, 10.093, 10.061], [5.005, 0.991, 1.475], [2.878, 1.88, 6.186], [2.756, 8.689, 3.63], [6.636, 7.296, 3.509]], "Y": [[5.615, 4.732, 1.279], [8.636, 6.961, 0.664], [7.144, 5.71, 6.77], [10.283, 9.693, 3.343], [7.146, 9.197, 6.307], [8.219, 2.254, 1.647], [9.302, 5.161, 3.779], [4.158, 5.917, 4.494]]}}, "structure_relaxed_by_dft": {"cubic_cell_side_angstrom": 10.918, "positions_angstrom": {"B": [[5.479, 9.696, 2.947], [1.17, 4.541, 4.745]], "O": [[1.568, 5.331, 1.544], [4.339, 6.769, 9.203], [9.382, 8.464, 7.289], [9.367, 0.415, 1.847], [7.227, 3.906, 2.857], [1.435, 2.145, 6.816], [1.188, 3.404, 0.077], [0.503, 8.634, 9.133], [3.831, 1.605, 2.465], [9.641, 2.287, 6.273], [6.052, 3.908, 8.349], [5.084, 9.505, 6.556], [1.478, 9.566, 3.482], [2.561, 7.303, 2.732], [7.887, 0.226, 6.13], [8.958, 7.884, 9.797], [10.18, 0.313, 4.676], [9.034, 8.607, 4.814], [0.238, 10.222, 0.268], [7.954, 6.669, 2.798], [3.902, 10.772, 8.586], [2.691, 9.296, 10.464], [0.871, 7.755, 0.715], [7.351, 4.02, 10.816], [2.913, 2.566, 4.707], [0.54, 7.793, 5.846], [8.412, 4.725, 8.475], [2.168, 5.245, 5.015], [4.267, 4.194, 3.115], [10.839, 3.776, 8.104], [10.718, 6.745, 2.882], [9.811, 3.895, 1.818], [7.938, 2.154, 8.956], [3.431, 4.452, 8.35], [6.008, 2.192, 1.134], [4.312, 0.316, 0.175], [9.741, 2.351, 10.747], [4.173, 9.364, 3.166], [3.037, 7.931, 5.081], [10.499, 6.391, 8.23], [3.782, 4.345, 0.306], [6.445, 7.038, 5.101], [4.152, 2.446, 7.018], [9.214, 6.215, 5.785], [5.56, 2.374, 4.394], [5.008, 4.934, 6.287], [5.84, 10.807, 2.262], [8.155, 1.912, 4.087], [10.087, 4.997, 10.411], [9.102, 8.908, 1.318], [6.625, 7.469, 8.11], [8.793, 10.906, 10.207], [7.566, 4.122, 5.341], [5.393, 6.564, 2.759], [0.09, 3.957, 4.502], [3.193, 0.317, 6.014], [6.493, 6.723, 10.78], [10.456, 1.209, 8.462], [2.44, 9.17, 7.246], [5.323, 9.016, 9.985], [1.963, 5.761, 9.915], [2.406, 6.617, 7.375], [6.528, 8.932, 3.414]], "Si": [[10.025, 4.976, 8.762], [10.548, 3.677, 0.407], [5.778, 7.498, 9.518], [7.377, 3.654, 9.266], [2.051, 7.864, 6.42], [9.547, 10.291, 0.62], [1.124, 8.986, 10.599], [8.98, 1.095, 5.337], [10.051, 7.905, 8.682], [3.037, 5.973, 8.72], [7.006, 3.088, 4.268], [4.642, 3.896, 7.477], [10.847, 2.335, 7.328], [2.242, 4.674, 0.216], [9.253, 1.374, 9.509], [9.836, 7.706, 5.871], [4.122, 2.682, 3.636], [3.738, 10.149, 7.089], [1.158, 6.814, 2.019], [4.068, 10.055, 10.026], [4.966, 1.022, 1.455], [2.886, 1.87, 6.166], [2.77, 8.69, 3.594], [6.64, 7.295, 3.491]], "Y": [[5.613, 4.749, 1.274], [8.612, 6.882, 0.657], [7.125, 5.699, 6.755], [10.257, 9.661, 3.326], [7.132, 9.177, 6.312], [8.156, 2.239, 1.637], [9.269, 5.11, 3.775], [4.161, 5.926, 4.482]]}}, "notes_on_the_results": {"known_limit": "Over the 6 cells of amorphous Si₆₉Y₂₃B₈ oxide, 4 of the 16 B atoms have only two neighbours. The learned potential's fast quench often leaves such atoms, so boron's coordination here, and the properties that depend on it, needn't be a real glass's."}, "run_times": ["melt and quench on the learned potential PET-MAD-S 1.6 (with VASP's single points, to correct its pressure), 6 runs (97 to 102 atoms): 6,113 to 8,130 s each on 4 vCPUs (AMD EPYC).", "r²SCAN+rVV10 relaxation in VASP, 6 runs (97 to 102 atoms): 260 to 1,293 s each on 16 vCPUs (AMD EPYC, Intel Xeon).", "r²SCAN response to a field in VASP, 4 runs (97 to 102 atoms): 1,037 to 1,711 s each on 16 vCPUs (AMD EPYC, Intel Xeon).", "r²SCAN+rVV10 force constants in VASP, 4 runs (97 to 102 atoms): 402 to 769 s each on 16 vCPUs (AMD EPYC, Intel Xeon).", "r²SCAN+rVV10 elastic constants in VASP, 6 runs (97 to 102 atoms): 859 to 1,279 s each on 16 vCPUs (AMD EPYC, Intel Xeon).", "HSE06 levels in VASP, 4 runs (97 to 102 atoms): 126 to 238 s each on 16 vCPUs (AMD EPYC, Intel Xeon).", "r²SCAN optical spectrum in VASP, 4 runs (97 to 102 atoms): 423 to 617 s each on 16 vCPUs (AMD EPYC, Intel Xeon).", "r²SCAN response to a field in VASP (again, by damped steps, as the Born charges had missed their sum rule) (97 atoms): 1,401 s on 16 vCPUs (Intel Xeon)."]}